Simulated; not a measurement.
{"formula": "VWCr14", "space_group": "Cmmm", "property": "relaxed structure and formation energy", "method": {"name": "r²SCAN", "program": "dft", "known_error": "On magnetic metals in our tests, it missed measured formation enthalpies by 0.08 eV per atom and volumes by 2% on average. Its competing phases and elements may have used any of our builds. Put on one zero, their energies agreed within 0.13 meV per atom in nine of ten, but about one magnetic run in fifty ended in another state."}, "notes": ["A learned potential took the relaxation's first steps, and DFT finished it. No distortion of lower symmetry was looked for, except any that an order of spins or orbitals brings, so the crystal may be unstable against one.", "The values with spin–orbit coupling rest on a further run, with no atom moved and the spins started along c. All the others leave it out.", "The hull is built from a list of measured and predicted phases of these elements, in the same method. Most of those were relaxed by a learned potential and then loosely by DFT, which in a few left the potential's cell as it was.", "In our tests the cohesive energies of 22 transition metals missed by 0.4 eV per atom on average, and a compound carries its elements' errors in proportion.", "The states at the Fermi level are averaged over about 0.1 eV.", "A label such as Cr1 counts that element's sites, in the structure's order.", "The formation energy is relative to bcc V, bcc W and antiferromagnetic bcc Cr.", "Our list of phases has no other structure of this formula, so none was compared.", "r²SCAN puts the magnetic metals Cr, Fe and Co too low in energy beside many of their compounds, so one that has been made can seem unstable, most of all where that element is among its competing phases. In our tests, the formation energies of CoSb, Co₂P, Zr₂Co, HfCo₂, FeGe, FeSi and Cr₃Si lay about 0.1 to 0.2 eV per atom above measured ones, but those of Pt's alloys with Cr or Fe (CrPt₃, FePt, FePt₃ and Fe₃Pt) lay about as far below.", "The magnetic orders were compared without spin–orbit coupling, which is strong on W, and can change which is lowest.", "r²SCAN can give a metal moments that are too large, or that the real one lacks, and can choose the wrong order.", "r²SCAN's large moments on Cr made several metals' volumes over 5% too large in our tests."], "structure": {"cell": {"a": 5.937, "b": 8.405, "c": 8.406}, "sites": [["V", "2a", 0, 0, 0], ["W", "2b", 0.5, 0, 0], ["Cr", "2c", 0.5, 0, 0.5], ["Cr", "2d", 0, 0, 0.5], ["Cr", "4e", 0.25, 0.25, 0], ["Cr", "4f", 0.25, 0.25, 0.5], ["Cr", "8n", 0, 0.2492, 0.2527], ["Cr", "8o", 0.2492, 0, 0.2511]], "relaxed_in": "r²SCAN", "before_relaxation": {"source": "a calculated one from the Alexandria database", "space_group": "Cmmm", "cell": {"a": 5.794, "b": 8.164, "c": 8.2}, "sites": [["V", "2a", 0, 0, 0], ["W", "2b", 0.5, 0, 0], ["Cr", "2c", 0.5, 0, 0.5], ["Cr", "2d", 0, 0, 0.5], ["Cr", "4e", 0.25, 0.25, 0], ["Cr", "4f", 0.25, 0.25, 0.5], ["Cr", "8n", 0, 0.2488, 0.254], ["Cr", "8o", 0.2476, 0, 0.2571]]}}, "values": {"formation_energy_eV_per_atom": 0.033, "energy_above_hull_meV_per_atom": 44, "cohesive_energy_eV_per_atom": 3.81, "band_gap_eV": 0.0, "states_at_fermi_level_per_eV_per_atom": 0.22, "unenhanced_sommerfeld_coefficient_mJ_per_K2_per_mol_of_atoms": 0.52, "density_g_per_cm3": 7.62, "volume_Å3_per_atom": 13.11, "magnetic_order": "ferrimagnetic", "kind_of_order_is_decided_in_this_method": true, "net_moment_μB_per_formula_unit": 0.21, "formation_energy_with_spin_orbit_eV_per_atom": 0.035, "band_gap_with_spin_orbit_eV": 0.0, "states_at_fermi_level_with_spin_orbit_per_eV_per_atom": 0.22, "dimensions_of_bonding": 3, "is_polar": false, "nearest_neighbours_Å": {"Cr–Cr": 2.55, "V–Cr": 2.57, "W–Cr": 2.57}, "neighbours": {"V": "12 Cr (4 at 2.57, 4 at 2.58 and 4 at 2.98 Å) and 2 W at 2.97 Å", "W": "12 Cr (4 at 2.57, 4 at 2.58 and 4 at 2.99 Å) and 2 V at 2.97 Å", "Cr1, Cr2 and Cr4": "14 Cr (8 at 2.55 to 2.57 and 6 at 2.95 to 2.97 Å)", "Cr3": "2 V at 2.57 Å, 2 W at 2.57 Å and 10 Cr (4 at 2.59, 2 at 2.97 and 4 at 2.98 Å)", "Cr5": "12 Cr (8 at 2.55 to 2.59 and 4 at 2.95 to 2.97 Å), 1 V at 2.98 Å and 1 W at 2.99 Å", "Cr6": "12 Cr (6 at 2.56 to 2.58 and 6 at 2.96 to 2.98 Å), 1 V at 2.58 Å and 1 W at 2.58 Å"}, "lowest_mixture_of_other_formulas": [{"formula": "Cr", "share_of_atoms": 0.875}, {"formula": "VW", "space_group": "Imma", "share_of_atoms": 0.125, "formation_energy_eV_per_atom": -0.083, "structure_is_from": "OQMD"}], "energy_above_that_mixture_meV_per_atom": 44}, "run_times": {"relaxation_and_ground_state": ["The learned potential PET-OMat, first guess at the structure, which DFT may not use (16 atoms): 10 s on 4 vCPUs (AMD EPYC).", "r²SCAN single point, 2 runs (16 atoms, 48 k-points, spin-polarised): 2.9 to 6.7 min each on 4 vCPUs (AMD EPYC).", "r²SCAN single point, 4 runs (16 atoms, spin-polarised, light settings): from 2.4 min (256 k-points) to 3.2 min (240 k-points) on 16 vCPUs (AMD EPYC), summing to 11 min.", "r²SCAN relaxation, 6 runs: from 14 s (16 atoms, 240 k-points, 5 steps) to 2.3 min (32 atoms, 120 k-points, spin-polarised, 9 steps) on 16 vCPUs (AMD EPYC), summing to 4.8 min.", "r²SCAN single point (16 atoms, 256 k-points, light settings): 21 s on 4 vCPUs (AMD EPYC).", "r²SCAN single point, 101 runs: from 12 s (16 atoms, 240 k-points, spin-polarised, light settings) to 2.5 min (32 atoms, 128 k-points, spin-polarised, light settings) on 16 vCPUs, summing to 61 min.", "r²SCAN single point with band energies (16 atoms, 968 k-points, bands at 202 k-points, spin-polarised): 57 s on 16 vCPUs (AMD EPYC).", "r²SCAN single point with density of states (16 atoms, 108 k-points, 864-point k-mesh for the density of states, spin-polarised): 18 s on 16 vCPUs (AMD EPYC).", "r²SCAN+SOC single point with density of states (16 atoms, 108 k-points, 864-point k-mesh for the density of states): 84 s on 16 vCPUs (AMD EPYC).", "Together these used 22 vCPU-hours."]}}